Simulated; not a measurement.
{"series": "The ions of MCp(NMe2)3, in the gas", "what_changes": "the central atom, M", "about": "These values are gathered from the members' own records, and the series may have further members that aren't given here. A pair of members is compared in the methods that have both. The methods disagree on it if two put it in opposite orders, each by more than any stated margin, and it's otherwise too close to tell if one is within that margin. Signs are counted likewise. A percentage is null where the mean size is within the margin. Agreement between methods doesn't show that they're right.", "quantities": [{"quantity": "the vertical ionisation energy, in eV", "methods_and_checks": ["Single points in PySCF, in a triple-zeta basis with diffuse functions (quadruple zeta for CCSD(T)), on ωB97X-D3(BJ) structures, with a shared spin–orbit shift and, unless the value is vertical, zero-point energy. A member may never have been made. The check that follows covers only the members that are marked as within it. On 24 measured vertical ionisation energies of transition metals' compounds (d⁰ and d¹⁰ halides and oxides, metallocenes and two carbonyls), ωB97M-V is off by a mean of 0.22 eV (2.3%), which passes the limit of 5% that was set beforehand, as do its trends."], "members": [{"member": "TiCp(NMe2)3", "ωB97M-V": 7.05, "PBE0-D3(BJ)": 6.74, "r²SCAN-D4": 6.57, "B2GP-PLYP-D3(BJ)": 6.94}, {"member": "ZrCp(NMe2)3", "ωB97M-V": 7.15, "PBE0-D3(BJ)": 6.77, "r²SCAN-D4": 6.54, "B2GP-PLYP-D3(BJ)": 7.07}, {"member": "HfCp(NMe2)3", "ωB97M-V": 7.19, "PBE0-D3(BJ)": 6.8, "r²SCAN-D4": 6.56, "B2GP-PLYP-D3(BJ)": 7.14}], "agreement": {"margin": 0.05, "all methods": {"on_each_member's_sign": {"agree": 3, "disagree": 0}, "on_each_pair's_order": {"agree": 0, "disagree": 0, "too_close_to_tell": 3}}, "PBE0-D3(BJ) against ωB97M-V": {"on_each_member's_sign": {"agree": 3, "disagree": 0}, "on_each_pair's_order": {"agree": 1, "disagree": 0, "too_close_to_tell": 2}, "mean_difference": -0.36, "mean_absolute_difference_as_percent_of_the_mean_size": 5.0, "mean_absolute_difference_in_changes_between_members_as_percent_of_their_mean_size": 57.1}, "r²SCAN-D4 against ωB97M-V": {"on_each_member's_sign": {"agree": 3, "disagree": 0}, "on_each_pair's_order": {"agree": 0, "disagree": 0, "too_close_to_tell": 3}, "mean_difference": -0.573, "mean_absolute_difference_as_percent_of_the_mean_size": 8.0, "mean_absolute_difference_in_changes_between_members_as_percent_of_their_mean_size": 107.1}, "B2GP-PLYP-D3(BJ) against ωB97M-V": {"on_each_member's_sign": {"agree": 3, "disagree": 0}, "on_each_pair's_order": {"agree": 2, "disagree": 0, "too_close_to_tell": 1}, "mean_difference": -0.08, "mean_absolute_difference_as_percent_of_the_mean_size": 1.1, "mean_absolute_difference_in_changes_between_members_as_percent_of_their_mean_size": 42.9}}}, {"quantity": "the adiabatic ionisation energy, in eV", "methods_and_checks": ["Single points in PySCF, in a triple-zeta basis with diffuse functions (quadruple zeta for CCSD(T)), on ωB97X-D3(BJ) structures, with a shared spin–orbit shift and, unless the value is vertical, zero-point energy. A member may never have been made. Each ion has the lowest form that any start reached. Other isomers weren't searched for, and may lie lower. The check that follows covers only the members that are marked as within it. On 23 measured adiabatic ionisation energies of transition metals' compounds (small oxides, carbonyls, Cp compounds and three monofluorides), ωB97M-V is off by a mean of 0.22 eV (2.9%), which passes the limit of 5% that was set beforehand, as do its trends."], "members": [{"member": "TiCp(NMe2)3", "ωB97M-V": 6.55, "PBE0-D3(BJ)": 6.38, "r²SCAN-D4": 6.3, "B2GP-PLYP-D3(BJ)": 6.47}, {"member": "ZrCp(NMe2)3", "ωB97M-V": 6.67, "PBE0-D3(BJ)": 6.48, "r²SCAN-D4": 6.37, "B2GP-PLYP-D3(BJ)": 6.62}, {"member": "HfCp(NMe2)3", "ωB97M-V": 6.76, "PBE0-D3(BJ)": 6.56, "r²SCAN-D4": 6.43, "B2GP-PLYP-D3(BJ)": 6.72}], "agreement": {"margin": 0.05, "all methods": {"on_each_member's_sign": {"agree": 3, "disagree": 0}, "on_each_pair's_order": {"agree": 3, "disagree": 0}}, "PBE0-D3(BJ) against ωB97M-V": {"on_each_member's_sign": {"agree": 3, "disagree": 0}, "on_each_pair's_order": {"agree": 3, "disagree": 0}, "mean_difference": -0.187, "mean_absolute_difference_as_percent_of_the_mean_size": 2.8, "mean_absolute_difference_in_changes_between_members_as_percent_of_their_mean_size": 14.3}, "r²SCAN-D4 against ωB97M-V": {"on_each_member's_sign": {"agree": 3, "disagree": 0}, "on_each_pair's_order": {"agree": 3, "disagree": 0}, "mean_difference": -0.293, "mean_absolute_difference_as_percent_of_the_mean_size": 4.4, "mean_absolute_difference_in_changes_between_members_as_percent_of_their_mean_size": 38.1}, "B2GP-PLYP-D3(BJ) against ωB97M-V": {"on_each_member's_sign": {"agree": 3, "disagree": 0}, "on_each_pair's_order": {"agree": 3, "disagree": 0}, "mean_difference": -0.0567, "mean_absolute_difference_as_percent_of_the_mean_size": 0.9, "mean_absolute_difference_in_changes_between_members_as_percent_of_their_mean_size": 19.0}}}, {"quantity": "the adiabatic electron affinity, in eV", "methods_and_checks": ["Single points in PySCF, in a triple-zeta basis with diffuse functions (quadruple zeta for CCSD(T)), on ωB97X-D3(BJ) structures, with a shared spin–orbit shift and, unless the value is vertical, zero-point energy. A member may never have been made. Each ion has the lowest form that any start reached. Other isomers weren't searched for, and may lie lower. The check that follows covers only the members that are marked as within it. On 36 measured adiabatic electron affinities of transition metals' compounds (mostly oxides and carbonyls, with only two halides), ωB97M-V is off by a mean of 0.20 eV (9.8%), which passes the limit of 12% that was set beforehand, as do its trends."], "members": [{"member": "TiCp(NMe2)3", "ωB97M-V": 0.77, "PBE0-D3(BJ)": 0.61, "r²SCAN-D4": 0.41, "B2GP-PLYP-D3(BJ)": 0.28}, {"member": "ZrCp(NMe2)3", "note": "In ωB97M-V the anion lies above the neutral and a free electron, so it's at best metastable.", "ωB97M-V": -0.18, "PBE0-D3(BJ)": -0.15, "r²SCAN-D4": -0.12, "B2GP-PLYP-D3(BJ)": -0.33}, {"member": "HfCp(NMe2)3", "note": "The lowest form found of HfCp(NMe2)3⁻ doesn't hold its electron in ωB97M-V."}], "agreement": {"margin": 0.05, "all methods": {"on_each_member's_sign": {"agree": 2, "disagree": 0}, "on_each_pair's_order": {"agree": 1, "disagree": 0}}, "PBE0-D3(BJ) against ωB97M-V": {"on_each_member's_sign": {"agree": 2, "disagree": 0}, "on_each_pair's_order": {"agree": 1, "disagree": 0}, "mean_difference": -0.065, "mean_absolute_difference_as_percent_of_the_mean_size": 20.0, "mean_absolute_difference_in_changes_between_members_as_percent_of_their_mean_size": 20.0}, "r²SCAN-D4 against ωB97M-V": {"on_each_member's_sign": {"agree": 2, "disagree": 0}, "on_each_pair's_order": {"agree": 1, "disagree": 0}, "mean_difference": -0.15, "mean_absolute_difference_as_percent_of_the_mean_size": 44.2, "mean_absolute_difference_in_changes_between_members_as_percent_of_their_mean_size": 44.2}, "B2GP-PLYP-D3(BJ) against ωB97M-V": {"on_each_member's_sign": {"agree": 2, "disagree": 0}, "on_each_pair's_order": {"agree": 1, "disagree": 0}, "mean_difference": -0.32, "mean_absolute_difference_as_percent_of_the_mean_size": 67.4, "mean_absolute_difference_in_changes_between_members_as_percent_of_their_mean_size": 35.8}}}, {"quantity": "the peak of the total cross section for ionisation by electrons, in Å²", "methods_and_checks": ["The binary-encounter-Bethe (BEB) model, on PySCF's Hartree–Fock orbitals with its threshold moved to DFT's ionisation energy, or on G₀W₀'s levels from ωB97X-D3(BJ). Both have core potentials beyond Ne. On 1 measured peak cross section of a transition metal's compound, BEB on Hartree–Fock's levels is off by 0.30 Å² (2.0%), but that is too few to judge."], "members": [{"member": "TiCp(NMe2)3", "BEB on Hartree–Fock's levels": 37.7, "BEB on G₀W₀'s levels": 43.9}, {"member": "ZrCp(NMe2)3", "BEB on Hartree–Fock's levels": 38.4, "BEB on G₀W₀'s levels": 44.6}, {"member": "HfCp(NMe2)3", "BEB on Hartree–Fock's levels": 38.2, "BEB on G₀W₀'s levels": 44.2}], "agreement": {"BEB on G₀W₀'s levels against BEB on Hartree–Fock's levels": {"on_each_member's_sign": {"agree": 3, "disagree": 0}, "on_each_pair's_order": {"agree": 3, "disagree": 0}, "mean_difference": 6.13, "mean_absolute_difference_as_percent_of_the_mean_size": 16.1, "mean_absolute_difference_in_changes_between_members_as_percent_of_their_mean_size": 28.6}}}, {"quantity": "the mean static electronic polarisability, in Å³", "methods_and_checks": ["ωB97M-V without its VV10 term, in PySCF, with all electrons in x2c-TZVPPall and diffuse functions. The polarisability is the electronic part alone, from the dipole in small static fields. The check that follows covers only the members that are marked as within it. On 16 measured polarisabilities (of hydrides, halides, three metallocenes and OsO4), ωB97M-V is off by a mean of 0.31 Å³ (3.6%), which passes the limit of 6% that was set beforehand, as do its trends."], "members": [{"member": "TiCp(NMe2)3", "ωB97M-V": 29.5}, {"member": "ZrCp(NMe2)3", "ωB97M-V": 29.7}, {"member": "HfCp(NMe2)3", "ωB97M-V": 29.2}]}]}